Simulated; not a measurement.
{"formula": "Pt7Zn3", "space_group": "C2/m", "property": "relaxed structure and formation energy", "method": {"name": "r²SCAN", "program": "our DFT code", "known_error": "On alloys and other crystals with few anions or none in our tests, it missed measured formation enthalpies by 0.05 eV per atom and volumes by 1.5% on average. Its competing phases and elements may have used any of our builds. Put on one zero, their energies agreed within 0.13 meV per atom in nine of ten, but about one magnetic run in fifty ended in another state."}, "notes": ["A learned potential took the relaxation's first steps, and DFT finished it. No distortion of lower symmetry was looked for, except any that an order of spins or orbitals brings, so the crystal may be unstable against one.", "The values with spin–orbit coupling rest on a further run, with no atom moved. All the others leave it out. In our tests on six compounds, our DFT code and VASP differed by 0.01 eV per atom on average in the coupling's effect on the formation energy.", "The hull is built from a list of measured and predicted phases of these elements, in the same method. Most of those were relaxed by a learned potential and then loosely by DFT, which in a few left the potential's cell as it was.", "In our tests the cohesive energies of 22 transition metals missed by 0.4 eV per atom on average, and a compound carries its elements' errors in proportion.", "The states at the Fermi level are averaged over about 0.1 eV.", "A label such as Pt1 counts that element's sites, in the structure's order.", "The formation energy is relative to fcc Pt and hcp Zn.", "Our list of phases has no other structure of this formula, so none was compared."], "values": {"formation_energy_eV_per_atom": -0.411, "energy_above_hull_meV_per_atom": 7, "cohesive_energy_eV_per_atom": 4.83, "band_gap_eV": 0.0, "states_at_fermi_level_per_eV_per_atom": 0.62, "unenhanced_sommerfeld_coefficient_mJ_per_K2_per_mol_of_atoms": 1.47, "density_g_per_cm3": 17.65, "volume_Å3_per_atom": 14.69, "magnetic_order": "none", "formation_energy_with_spin_orbit_eV_per_atom": -0.384, "band_gap_with_spin_orbit_eV": 0.0, "states_at_fermi_level_with_spin_orbit_per_eV_per_atom": 0.66, "dimensions_of_bonding": 3, "is_polar": false, "nearest_neighbours_Å": {"Pt–Zn": 2.67, "Pt–Pt": 2.72}, "neighbours": {"Pt1": "4 Zn (2 at 2.67 and 2 at 2.75 Å) and 8 Pt (4 at 2.74 and 4 at 2.81 Å) [cuboctahedron]", "Pt2": "5 Zn (2 at 2.69 and 3 at 2.75 Å) and 7 Pt (1 at 2.72, 4 at 2.76 and 2 at 2.81 Å) [cuboctahedron]", "Pt3": "5 Zn (2 at 2.67, 1 at 2.70 and 2 at 2.78 Å) and 7 Pt at 2.74 to 2.81 Å [cuboctahedron]", "Pt4": "8 Pt at 2.72 to 2.77 Å and 4 Zn (2 at 2.76 and 2 at 2.78 Å) [cuboctahedron]", "Zn1": "12 Pt (4 at 2.75, 4 at 2.76 and 4 at 2.78 Å) [cuboctahedron]", "Zn2": "10 Pt at 2.67 to 2.78 Å and 2 Zn at 2.89 Å [cuboctahedron]"}, "lowest_mixture_of_other_formulas": [{"formula": "Pt3Zn", "space_group": "Pm-3m", "share_of_atoms": 0.8, "formation_energy_eV_per_atom": -0.364, "structure_is_from": "the Materials Project"}, {"formula": "PtZn", "space_group": "P4/mmm", "share_of_atoms": 0.2, "formation_energy_eV_per_atom": -0.632, "structure_is_from": "the Materials Project"}], "energy_above_that_mixture_meV_per_atom": 7}, "structure": {"cell": {"a": 14.013, "b": 3.935, "c": 5.494, "beta": 104.07}, "sites": [["Pt", "2a", 0, 0, 0], ["Pt", "4i", 0.2026, 0, 0.6108], ["Pt", "4i", 0.3947, 0, 0.1904], ["Pt", "4i", 0.4017, 0, 0.6926], ["Zn", "2c", 0, 0, 0.5], ["Zn", "4i", 0.1966, 0, 0.1065]], "relaxed_in": "r²SCAN", "before_relaxation": {"source": "a calculated one from the Alexandria database", "space_group": "C2/m", "cell": {"a": 14.166, "b": 3.962, "c": 5.551, "beta": 104.18}, "sites": [["Pt", "2a", 0, 0, 0], ["Pt", "4i", 0.2023, 0, 0.6102], ["Pt", "4i", 0.3953, 0, 0.1916], ["Pt", "4i", 0.4013, 0, 0.6933], ["Zn", "2c", 0, 0, 0.5], ["Zn", "4i", 0.1967, 0, 0.106]]}}, "notes_on_the_results": {"notes": ["The relaxed crystal is itself among the listed phases, one from Alexandria.", "No lower state came from starting with parallel or opposed spins."]}, "run_times": {"relaxation_and_ground_state": ["The learned potential PET-MAD, first guess at the structure, which DFT may not use (10 atoms): 14 s on 4 vCPUs (AMD EPYC).", "Our DFT code, r²SCAN single point, 2 runs (10 atoms): 14 s (72 k-points, spin-polarised) and 15 s (240 k-points, light settings) on 4 vCPUs (AMD EPYC).", "Our DFT code, r²SCAN single point, 13 runs (10 atoms): from 8 s to 12 s (both of those: 240 k-points, spin-polarised, light settings) on 16 vCPUs (AMD EPYC), summing to 2.2 min.", "Our DFT code, r²SCAN relaxation (10 atoms, 280 k-points, 6 steps): 12 s on 16 vCPUs (AMD EPYC).", "Our DFT code, r²SCAN single point with band energies (10 atoms, 336 k-points, bands at 431 k-points): 16 s on 16 vCPUs (AMD EPYC).", "Our DFT code, r²SCAN single point with density of states (10 atoms, 144 k-points, 1,152-point k-mesh for the density of states): 12 s on 16 vCPUs (AMD EPYC).", "Our DFT code, r²SCAN+SOC single point with density of states (10 atoms, 144 k-points, 1,152-point k-mesh for the density of states): 45 s on 16 vCPUs (AMD EPYC).", "Together these used 61 vCPU-minutes."]}}